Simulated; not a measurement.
{"material": "amorphous SiO₂/largely crystalline HfO₂ with an oxide layer of 75% La and 25% Rb", "family": "dipole layers between amorphous silica and largely crystalline hafnia", "design": {"dopant": "Rb", "codopant": "La", "share": 75}, "added_cations_1e14_per_cm2": {"La": 5.44, "Rb": 1.81}, "method": "Learned potentials made this structure. NEP89 quenched the two films, and PET-MAD relaxed them, and then, with every mass set to 25 u, melted the middle of the stack at 5000 K, held it at 3200 K for 4.5 ps, cooled it to 1400 K in 9 ps and then to 100 K, and relaxed it. r²SCAN at 500 eV (PAW, Γ point, dipole correction) then relaxed it for up to 12 steps, towards 0.12 eV/Å. Atoms tagged 0 stayed where the potentials put them, and those tagged 2 moved as one body. The undoped stacks' and crystalline oxides' values were calculated beforehand in the DFT code, with the same PAW files. A threshold shift is the vacuum step of a blank, which is the same stack with a layer of HfO₂, less this stack's.", "check_against_measurements": "This method missed its check: for six elements, differences between mean shifts were 0.32 V off, where 0.25 was allowed and predicting no change gives 0.44. That supports a large change's direction, and not its size. The other quantities are unchecked. No measured shift was compared for Rb.", "limits": "There is no silicon channel, gate metal or fixed charge, and the layer was put at the interface by hand. The potentials have no explicit long-range electrostatics. PET-MAD's energies favour large dipoles more than r²SCAN's do, so it probably exaggerates differences between layers. The slab's free faces can set its gap. The melt's height is fixed by an assumed volume for each oxide, which the added thickness mostly repeats.", "note": "This is one small glass. Its step scatters from glass to glass by 0.6 to 1.2 V, depending on the layer, so only the mean of many is a prediction. A state's shares are as the DFT code divides it among the atoms, and another division would give other shares.", "zero_of_the_shifts": "The blank only adds HfO₂ to HfO₂, which should shift nothing, yet its vacuum step lies 0.26 ± 0.05 V from that of the stack with no layer, for an unknown cause. So the zero of these shifts is unsure by about that much, and those from the blank were mostly more negative than the measured ones.", "threshold_shift_of_all_cells_V": {"mean": -1.153, "standard_error": 0.085, "cells": 126, "mean_from_the_stack_with_no_layer": -0.885}, "r2SCAN": {"vacuum_step_hafnia_less_silica_eV": -0.611, "slab_gap_eV": 4.39, "highest_filled_state_shares": {"O": 0.95, "Si": 0.0, "Hf": 0.05, "La": 0.0, "Rb": 0.0}, "lowest_empty_state_shares": {"O": 0.37, "Si": 0.0, "Hf": 0.52, "La": 0.12, "Rb": 0.0}, "threshold_shift_V": -0.758, "largest_force_left_eV_per_angstrom": 0.336, "dopants": {"La": {"effective_coordination_number": 5.8, "oxygen_bond_angstrom": 2.444, "share_of_its_oxygens_on_Si": 0.26, "share_of_its_oxygens_on_Hf": 0.74}, "Rb": {"effective_coordination_number": 6.91, "oxygen_bond_angstrom": 2.911, "share_of_its_oxygens_on_Si": 0.93, "share_of_its_oxygens_on_Hf": 0.13}}, "Si_O_Si_bridges": 43, "oxygens_on_one_Si": 10, "O_O_bonds": 0}, "structure_from_the_learned_potentials": {"cell_angstrom": [10.5, 10.5, 30.0], "elements": "O O Si O O O O Si Si O O Si O O O Si O O Si Si Si O O Si O O O Si O O Si Si O O O O O Si Si O O O Si Si O O Si O O Si O O O O O O O O O Si O Si Si O O O O Si Si O O Si Hf O O O Hf Hf O O O Hf O Hf O Hf Hf O O Hf Hf O O O O Hf O O O O Hf Hf O Hf Hf O O O O O O O O O Hf Hf Hf Hf O O O O O Hf O O Hf O O O O Hf O O O Hf Hf O O O Hf O O O La O O Rb O O La O La O La O O Rb O La O La", "tags": "100010111010110001101101111100110011101101010001000101011110010100001000112212121111212222222122211212122112112211121222122111111112122211221221111111111111111111", "positions_angstrom": [[8.683, 2.276, 10.857], [0.514, 7.755, 8.227], [7.578, 5.099, 6.266], [5.448, 2.96, 7.62], [10.278, 0.274, 11.287], [6.96, 9.418, 6.048], [0.233, 7.001, 12.437], [1.432, 2.375, 14.47], [3.345, 0.134, 9.712], [1.35, 4.02, 5.681], [1.229, 9.887, 13.132], [0.034, 3.964, 6.666], [2.467, 0.458, 11.04], [7.181, 4.37, 10.8], [3.249, 5.728, 5.911], [6.077, 6.374, 8.519], [7.47, 6.648, 5.692], [9.968, 6.059, 10.054], [9.035, 0.779, 10.391], [3.808, 7.034, 6.675], [7.223, 2.842, 11.287], [6.952, 2.736, 12.851], [5.039, 7.69, 5.847], [1.854, 10.045, 14.62], [2.041, 4.292, 11.558], [7.678, 10.358, 10.657], [0.099, 3.207, 14.847], [6.843, 5.849, 11.339], [6.71, 7.757, 7.952], [0.316, 5.029, 7.857], [6.265, 0.369, 9.952], [4.609, 8.899, 14.589], [4.504, 6.445, 8.049], [2.979, 3.756, 7.752], [1.204, 8.893, 15.472], [6.101, 1.904, 10.508], [2.708, 3.274, 14.766], [4.164, 3.02, 8.577], [9.654, 6.112, 11.66], [4.055, 8.008, 15.818], [4.05, 3.232, 5.429], [2.069, 5.98, 9.464], [5.555, 2.891, 6.013], [1.188, 0.552, 12.021], [9.461, 0.794, 8.859], [3.743, 1.508, 8.985], [9.966, 0.881, 7.33], [4.84, 10.092, 10.209], [0.534, 10.145, 7.017], [2.902, 4.169, 6.161], [2.411, 9.718, 8.757], [6.079, 6.515, 10.105], [6.595, 4.036, 5.501], [8.132, 6.747, 11.717], [0.008, 2.388, 7.053], [1.828, 8.55, 18.266], [5.951, 5.787, 12.697], [3.688, 6.248, 11.48], [3.474, 10.099, 14.432], [0.559, 6.25, 8.868], [9.084, 4.483, 6.1], [4.455, 6.444, 12.891], [1.488, 8.949, 7.671], [4.123, 4.057, 9.884], [8.576, 0.774, 6.52], [6.12, 1.372, 5.838], [6.996, 5.216, 7.801], [7.029, 0.372, 6.774], [2.953, 5.097, 10.531], [2.605, 8.134, 6.785], [6.599, 0.377, 8.399], [6.583, 7.89, 6.328], [2.278, 7.611, 16.6], [2.51, 9.26, 20.887], [6.488, 5.458, 24.563], [1.569, 0.21, 22.757], [4.935, 4.293, 20.509], [2.68, 8.956, 23.039], [1.35, 3.626, 17.711], [9.346, 3.708, 22.559], [9.196, 3.958, 18.412], [5.888, 2.32, 18.165], [3.016, 6.153, 17.788], [9.034, 3.601, 20.42], [4.046, 1.96, 24.528], [1.107, 9.915, 19.42], [0.094, 0.206, 24.145], [4.099, 0.21, 22.563], [9.294, 1.959, 24.519], [2.683, 1.959, 23.048], [7.93, 5.457, 23.036], [9.293, 5.462, 24.515], [6.489, 8.952, 24.564], [5.65, 1.106, 19.748], [1.237, 1.958, 24.571], [5.344, 0.204, 24.148], [4.096, 3.706, 22.564], [9.538, 4.746, 12.578], [5.9, 6.367, 17.475], [6.815, 3.705, 22.757], [7.444, 5.088, 17.683], [5.343, 7.204, 24.142], [4.192, 3.476, 18.75], [5.344, 3.705, 24.149], [7.932, 1.956, 23.041], [6.714, 3.911, 19.34], [3.197, 2.032, 21.034], [1.566, 3.707, 22.758], [8.922, 5.14, 16.259], [5.263, 6.14, 20.148], [9.344, 7.206, 22.552], [6.816, 0.206, 22.754], [2.89, 4.803, 20.607], [6.305, 3.795, 16.564], [0.17, 5.217, 17.538], [0.091, 3.707, 24.147], [6.3, 7.774, 18.916], [2.68, 5.459, 23.042], [1.236, 5.46, 24.565], [9.348, 0.211, 22.557], [2.511, 0.888, 19.029], [4.094, 7.205, 22.558], [6.489, 1.954, 24.568], [6.896, 0.142, 16.292], [8.039, 2.031, 20.955], [10.164, 8.935, 20.357], [9.265, 7.147, 20.313], [8.357, 5.422, 20.983], [7.7, 1.473, 17.902], [8.356, 1.183, 15.36], [0.301, 6.227, 19.256], [0.091, 7.207, 24.139], [7.553, 8.411, 20.568], [1.563, 7.208, 22.747], [4.046, 8.955, 24.514], [7.93, 8.956, 23.034], [4.006, 0.2, 20.372], [4.726, 8.898, 19.518], [6.814, 7.206, 22.746], [1.238, 8.954, 24.564], [2.174, 3.008, 19.56], [9.295, 8.958, 24.509], [4.044, 5.46, 24.519], [0.366, 2.844, 20.253], [8.146, 0.042, 19.8], [5.306, 1.191, 16.636], [1.368, 0.962, 15.31], [4.352, 1.981, 12.892], [1.33, 1.921, 12.882], [8.19, 6.774, 18.636], [9.887, 1.935, 17.003], [7.064, 9.306, 17.801], [3.018, 7.081, 19.934], [10.141, 0.341, 18.48], [8.33, 3.676, 14.366], [6.076, 9.515, 14.811], [4.612, 8.033, 13.207], [8.951, 8.92, 13.508], [1.086, 6.126, 15.953], [1.334, 5.269, 13.511], [3.714, 5.736, 14.13], [4.096, 4.748, 16.352]]}, "structure_after_r2SCAN": {"cell_angstrom": [10.5, 10.5, 30.0], "elements": "O O Si O O O O Si Si O O Si O O O Si O O Si Si Si O O Si O O O Si O O Si Si O O O O O Si Si O O O Si Si O O Si O O Si O O O O O O O O O Si O Si Si O O O O Si Si O O Si Hf O O O Hf Hf O O O Hf O Hf O Hf Hf O O Hf Hf O O O O Hf O O O O Hf Hf O Hf Hf O O O O O O O O O Hf Hf Hf Hf O O O O O Hf O O Hf O O O O Hf O O O Hf Hf O O O Hf O O O La O O Rb O O La O La O La O O Rb O La O La", "tags": "100010111010110001101101111100110011101101010001000101011110010100001000112212121111212222222122211212122112112211121222122111111112122211221221111111111111111111", "positions_angstrom": [[8.765, 2.055, 11.035], [0.514, 7.755, 8.227], [7.578, 5.099, 6.266], [5.448, 2.96, 7.62], [10.358, 0.012, 11.209], [6.96, 9.418, 6.048], [0.197, 6.799, 12.476], [1.614, 2.086, 14.398], [3.395, 0.099, 9.681], [1.35, 4.02, 5.681], [1.428, 9.649, 13.04], [0.034, 3.964, 6.666], [2.535, 0.399, 11.008], [7.228, 4.177, 10.754], [3.249, 5.728, 5.911], [6.077, 6.374, 8.519], [7.47, 6.648, 5.692], [9.966, 6.032, 10.055], [9.093, 0.617, 10.4], [3.808, 7.034, 6.675], [7.3, 2.687, 11.352], [6.94, 2.62, 12.893], [5.039, 7.69, 5.847], [2.232, 9.76, 14.462], [2.018, 4.15, 11.486], [7.735, 10.179, 10.595], [0.348, 2.92, 14.94], [6.813, 5.623, 11.342], [6.71, 7.757, 7.952], [0.316, 5.029, 7.857], [6.32, 0.253, 9.95], [4.999, 8.836, 14.432], [4.504, 6.445, 8.049], [2.979, 3.756, 7.752], [1.787, 8.502, 15.285], [6.2, 1.768, 10.531], [2.916, 2.985, 14.561], [4.164, 3.02, 8.577], [9.643, 5.894, 11.676], [4.58, 8.067, 15.778], [4.05, 3.232, 5.429], [2.071, 5.982, 9.471], [5.555, 2.891, 6.013], [1.254, 0.332, 11.974], [9.461, 0.794, 8.859], [3.743, 1.508, 8.985], [9.966, 0.881, 7.33], [4.871, 10.01, 10.141], [0.534, 10.145, 7.017], [2.902, 4.169, 6.161], [2.411, 9.718, 8.757], [6.1, 6.379, 10.11], [6.595, 4.036, 5.501], [8.101, 6.492, 11.785], [0.008, 2.388, 7.053], [2.296, 7.915, 17.989], [5.831, 5.44, 12.631], [3.583, 6.152, 11.596], [3.822, 9.981, 14.16], [0.559, 6.25, 8.868], [9.084, 4.483, 6.1], [4.474, 6.322, 12.946], [1.488, 8.949, 7.671], [4.129, 4.055, 9.88], [8.576, 0.774, 6.52], [6.12, 1.372, 5.838], [6.996, 5.216, 7.801], [7.029, 0.372, 6.774], [2.911, 5.058, 10.542], [2.605, 8.134, 6.785], [6.599, 0.377, 8.399], [6.583, 7.89, 6.328], [2.886, 7.099, 16.267], [2.853, 8.654, 20.708], [6.818, 4.847, 24.422], [1.899, -0.401, 22.616], [5.282, 3.722, 20.427], [3.01, 8.346, 22.898], [1.786, 3.222, 17.595], [9.675, 3.097, 22.418], [9.55, 3.483, 18.267], [6.312, 1.761, 18.17], [3.558, 5.646, 17.496], [9.335, 3.028, 20.269], [4.375, 1.349, 24.387], [1.534, 9.264, 19.12], [0.423, -0.405, 24.004], [4.429, -0.401, 22.422], [9.624, 1.348, 24.378], [3.012, 1.348, 22.907], [8.26, 4.846, 22.895], [9.622, 4.851, 24.374], [6.819, 8.342, 24.423], [5.986, 0.563, 19.708], [1.566, 1.347, 24.431], [5.674, -0.407, 24.008], [4.426, 3.096, 22.423], [9.595, 4.496, 12.538], [6.302, 5.936, 17.392], [7.145, 3.094, 22.616], [7.763, 4.62, 17.596], [5.673, 6.594, 24.001], [4.555, 2.886, 18.644], [5.673, 3.095, 24.008], [8.261, 1.346, 22.9], [7.104, 3.367, 19.283], [3.482, 1.434, 20.905], [1.896, 3.097, 22.617], [9.18, 4.76, 16.161], [5.627, 5.542, 20.046], [9.673, 6.595, 22.411], [7.146, -0.405, 22.613], [3.226, 4.208, 20.475], [6.675, 3.282, 16.482], [0.495, 4.784, 17.421], [0.421, 3.096, 24.006], [6.724, 7.308, 18.797], [3.01, 4.848, 22.901], [1.565, 4.849, 24.425], [9.677, -0.4, 22.416], [2.864, 0.308, 18.866], [4.424, 6.594, 22.417], [6.818, 1.343, 24.427], [7.311, -0.3, 16.223], [8.373, 1.447, 20.824], [10.598, 8.37, 20.178], [9.681, 6.591, 20.23], [8.743, 4.848, 20.854], [8.127, 0.956, 17.863], [8.729, 0.825, 15.292], [0.736, 5.677, 19.185], [0.421, 6.596, 23.998], [7.975, 7.888, 20.517], [1.892, 6.597, 22.606], [4.376, 8.344, 24.373], [8.26, 8.345, 22.893], [4.344, -0.391, 20.254], [5.12, 8.349, 19.422], [7.144, 6.596, 22.606], [1.567, 8.343, 24.423], [2.502, 2.427, 19.444], [9.625, 8.347, 24.368], [4.374, 4.849, 24.378], [0.63, 2.138, 19.945], [8.681, -0.542, 19.722], [5.704, 0.681, 16.629], [1.691, 0.649, 15.2], [4.195, 2.349, 12.307], [1.277, 1.708, 12.828], [8.6, 6.261, 18.571], [10.32, 1.453, 17.016], [7.479, 8.806, 17.688], [3.424, 6.5, 19.725], [10.542, -0.393, 18.162], [8.482, 3.174, 14.455], [6.498, 9.406, 14.537], [4.924, 7.868, 13.114], [8.993, 8.807, 13.294], [1.353, 5.762, 15.896], [1.319, 5.094, 13.54], [3.694, 5.815, 14.29], [4.306, 3.945, 16.317]]}, "run_times": ["melt and quench of 2 cells with the learned potential PET-MAD, 64 runs (162 atoms): 1,971 to 5,144 s each on 4 vCPUs (AMD EPYC, Intel Xeon).", "r²SCAN relaxation, 126 runs (162 atoms): 99 to 1,410 s each on 16 vCPUs (AMD EPYC, Intel Xeon).", "HSE06 single point, 4 runs (162 atoms): 381 to 1,614 s each on 16 vCPUs (AMD EPYC, Intel Xeon)."]}